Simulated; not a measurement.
{"fragment": "CHCHCC", "formula": "C4H2", "face": "CoSi₂(111)", "about": "Part of a network of reactions for the thermal atomic layer deposition of CoSi2 on itself. The slab was cut from the crystal at rev-vdW-DF2's lattice (a = 5.349 Å), and is 10.7 Å thick, with its lowest 50% of atoms held and Si outermost. In rev-vdW-DF2 it had the lowest surface energy of 18 endings of 9 low-index faces that aren't polar, each in its smallest cell, at chemical potentials midway between those of the film's equilibria with its two neighbouring solids. In rev-vdW-DF2's tests of this slab with Cl, CO and an adatom, a finer k-mesh than the energies' moved an energy of adsorption by up to 0.02 eV (1.6%), a wider cell (where the site was the same) by 0.01 eV (1.2%), and more held layers by 0.09 eV (7.5%), where the percentages are of those energies' mean size.", "method": "Plane-wave PAW DFT. rev-vdW-DF2 made the structures and vibrations, from starts that learned potentials proposed, and r²SCAN+rVV10, optB88-vdW and RPBE are single points on those structures. optB88-vdW is close kin to rev-vdW-DF2, so their agreement shows little, and RPBE has no dispersion, so it binds large fragments too weakly. A star marks what is adsorbed. Each fragment is alone in its cell on a clean face, where a film that grows is crowded and rough. Energies are electronic, with no zero-point energy unless they say so. The slab is Co36Si72, with its lowest 54 atoms held, in a cell of 1.12 nm² by 27.5 Å, with a dipole correction. Its k-mesh is 2×2 shifted for structures and 3×3 shifted for energies, which are extrapolated from a Gaussian smearing of 0.2 eV. Each energy had a search for lower electronic states. rev-vdW-DF2's also tested for a magnet, and the other methods have spin only where it found one. Free molecules and solids were relaxed in rev-vdW-DF2 too, in cells and meshes of their own, and each method has one cutoff for them and the slab. Atoms count as bonded within 1.22 times the sum of their covalent radii plus 0.1 Å, and hollows of different stacking aren't told apart. Wavenumbers are with the slab held still, so by the reduced mass the stretch of a bond to one of its atoms is too low, by up to about half where that atom is much the lighter.", "search": "The learned potential PET-MAD relaxed 112 starts, which were made by docking it at random sites. It then tried 64 changes to the lowest. Another learned potential relaxed 144 more starts. DFT relaxed 5 of the proposed structures.", "known_errors": ["Against 9 binding energies of H, O and small molecules on Ru, Rh and Ir, derived from measurements, the mean absolute error was 0.33 eV (29% of the mean size) in rev-vdW-DF2, 0.49 (43%) in r²SCAN+rVV10, 0.33 (29%) in optB88-vdW and 0.29 (25%) in RPBE. In rev-vdW-DF2, all of them were too strong. RPBE's error is mostly that of NH₃ and two alkanes, which it binds too weakly or not at all. In rev-vdW-DF2, 7 differences between them of over 0.2 eV (0.61 on average) were 25% off, and 100% had the right sign. So rev-vdW-DF2 missed our pass mark (0.2 eV and 25%, with differences under 50% off and 85% right in sign). Trends between faces are barely tested. No measured case had a halogen, a precursor or a large ligand, or was on Mo or a compound.", "A random 75 early fragments were searched again, about three times as hard and from another seed. In rev-vdW-DF2 that found a state over 0.1 eV lower (3% of a mean formation energy) in 6 of them, by at most 0.8 eV. The larger ones among them had had about 50 to 65 starts on PET-MAD, where later ones have 112."], "formation_energy_eV": {"reaction": "4 CH4(g) → CHCHCC* + 7 H2(g)", "rev-vdW-DF2": 6.0, "r²SCAN+rVV10": 6.46, "optB88-vdW": 5.97, "RPBE": 7.14, "range": "1.17 eV, 18% of their mean size (0.49 eV without RPBE)", "signs": "agree"}, "in_rev-vdW-DF2": {"bonded": "C to 1 Co and 1 Si (×2); C to 1 Si", "bonds_to_the_slab_Å": {"C1–Si(s)": [1.79], "C1–Co(s)": [1.92], "C2–Si(s)": [1.95], "C2–Co(s)": [2.09], "C5–Si(s)": [1.89]}, "own_bonds_Å": {"C1–C2": 1.35, "C2–C3": 1.49, "C3–H4": 1.09, "C3–C5": 1.35, "C5–H6": 1.09}, "bader_charge_e": -2.13, "bader_charges_e": {"C1": -0.96, "C2": -0.59, "C3": -0.01, "H4": 0.06, "C5": -0.68, "H6": 0.05}, "work_function_eV": {"clean": 5.15, "with_it": 4.75}, "d_band_centre_of_the_bonded_atoms_when_clean_eV": -1.26, "largest_move_of_a_slab_atom_Å": 0.21, "poses_and_their_eV_above_it_on_the_structures_mesh": [["C to 1 Co and 1 Si (×2); C to 1 Si", 0.0], ["C to 2 Co and 2 Si; C to 1 Co and 1 Si; C to 1 Si", 0.03], ["C to 1 Co and 1 Si; C to 1 Co; C to 1 Si", 0.23], ["C to 1 Co and 1 Si (×2)", 0.25], ["C to 1 Co and 2 Si; C to 1 Si; C to 1 Co and 1 Si", 0.36]], "structure_Å": "C1 0.00 0.00 1.08; C2 1.27 0.37 1.35; C3 1.54 1.53 2.24; H4 1.98 1.33 3.23; C5 1.22 2.77 1.81; H6 1.38 3.64 2.45; Co(s) 0.60 0.71 -0.61; Si(s) -1.43 -0.47 0.11; Si(s) 2.58 -0.43 0.14; Si(s) 0.63 2.96 0.03"}, "run_times": ["a search for a fragment's poses with the learned potential PET-MAD (114 atoms): 736 s on 16 vCPUs (AMD EPYC).", "relaxations with a learned potential, and not DFT (114 atoms): 25 s on one shared H100.", "rev-vdW-DF2 relaxation of a slab, 6 runs (108 to 114 atoms): 32 to 160 s each on 16 vCPUs (AMD EPYC).", "rev-vdW-DF2 single point on a slab, with a search for lower electronic states, 4 runs (108 to 114 atoms): 19 to 395 s each on 16 vCPUs (AMD EPYC, Intel Xeon).", "r²SCAN+rVV10 single point on a slab, with a search for lower electronic states, 2 runs (108 to 114 atoms): 115 to 156 s each on 16 vCPUs (AMD EPYC).", "optB88-vdW single point on a slab, with a search for lower electronic states, 2 runs (108 to 114 atoms): 45 to 137 s each on 16 vCPUs (AMD EPYC, Intel Xeon).", "RPBE single point on a slab, with a search for lower electronic states, 2 runs (108 to 114 atoms): 34 to 59 s each on 16 vCPUs (AMD EPYC, Intel Xeon).", "rev-vdW-DF2 force constants of an adsorbate by finite differences in the DFT code (114 atoms): 920 s on 16 vCPUs (Intel Xeon)."]}